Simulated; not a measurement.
{"title": "an adsorbed NiCl taking Cl from the terrace, and leaving as NiCl₂, on Ni(111) with 1 Cl on the cell's terrace", "sort": "a metal adatom's uptake of a ligand, and its desorption", "process": "chemical etching, by neutral molecules or atoms in a vacuum, with no ions, light or solvent", "equation": "*NiCl + *Cl → NiCl₂(g)", "notation": "A star marks an atom or group that is bound to the metal, and (g) one molecule in the gas. The adatom is written with every ligand that touches it, whether or not that also touches the terrace.", "surface": "Ni(111), with one Ni adatom as *NiCl, and 1 further Cl on the terrace in each cell (1.2 per nm²). A learned potential relaxed 240 arrangements, and DFT 3 of the lowest that have just those ligands on the adatom, a further Cl near it and a whole terrace. The lowest that kept those ligands and the terrace in DFT is used, and another form may be lower.", "series": [{"series": "A metal's adatom takes a ligand from the terrace and desorbs (the element that it takes: Cl; the atoms of that element that it already has: 1; its other ligands, which are O atoms: 0; the atoms of that element on the cell's terrace: 1)", "what_changes": "the metal and its face", "here": "Ni on Ni(111)"}, {"series": "A metal's adatom takes a ligand from the terrace and desorbs (the metal and its face: Ni on Ni(111); the atoms of that element that it already has: 1; its other ligands, which are O atoms: 0; the atoms of that element on the cell's terrace: 1)", "what_changes": "the element that it takes", "here": "Cl"}, {"series": "A metal's adatom takes a ligand from the terrace and desorbs (the metal and its face: Ni on Ni(111); the element that it takes: Cl; its other ligands, which are O atoms: 0; the atoms of that element on the cell's terrace: 1)", "what_changes": "the atoms of that element that it already has", "here": 1}, {"series": "A metal's adatom takes a ligand from the terrace and desorbs (the metal and its face: Ni on Ni(111); the element that it takes: Cl; the atoms of that element that it already has: 1; its other ligands, which are O atoms: 0)", "what_changes": "the atoms of that element on the cell's terrace", "here": 1}], "method": {"slab": "The slab was cut from the bulk crystal, with 4 atomic layers. The lowest 2 are held at the bulk's places. For this record DFT relaxed all but the 32 held atoms of the slab's 67 (Ni₆₅Cl₂), in a periodic cell of 9.80 by 9.80 Å at 120° (0.83 nm²) that is 20 Å high.", "dft": "Plane-wave PAW DFT, with a cutoff of 510 eV (around which the plane waves fade out), a 3×3 mesh of k-points shifted from Γ by 0.5 and 0.5 of a step, Gaussian smearing of 0.2 eV and a dipole correction. Each gas is one molecule in a box, at the same cutoff. Structures were converged on r²SCAN+rVV10's own forces, to 0.03 eV/Å unless a doubt says otherwise, by our optimiser, in which a learned potential only chooses the next point. Each energy is then a single point with a search for lower electronic states, magnetic ones included. That search keeps the metal's magnetic order.", "search": "Paths were searched with the potential PET-MAD (PET-MAD-S 1.6, learned from r²SCAN without spin), with D3(BJ) added. From 2 choices of reacting atoms it relaxed 95 poses with the bonds half made, tried to climb from 3 of them to saddles, and drove the bonds from 10 other starts, and found 10 paths, repeats included. The choices were of these sorts: with Cl pulled along the terrace; with Cl pulled off the terrace. 4 of the lowest paths were then tried in DFT. The record gives the lowest, preferring those without side reactions. Each saddle has a negative curvature in DFT, and was followed down on both sides. A lower path, or another reaction altogether, may exist. Beside those counts, a second search from 22 new starts, with another learned potential, offered DFT two further paths. The path leaves out a move of over 1 Å on the terrace. So a learned potential tried 246 hops, turns and uptakes, in search of a whole route, with any minima that the terrace's symmetry or an exchange of like atoms relates taken as one. DFT sized 1 route, by a few steps of relaxation at new minima, and across the proposed modes of new saddles.", "zero_point_terms": "They are harmonic, from the vibrations of 9 atoms at and around the reacting bonds, with all the others held.", "warnings": "The optimiser's points go through the program's interface for dynamics, which can warn of a trajectory's energy whenever the search jumps to an unrelated structure. A real change of electronic state at a given structure shows against its single point, and is then listed as a doubt."}, "known_errors": ["This sort of step hasn't been checked against measurements. In a related check of 14 measured bonds of H, O, Cl and I atoms to metals, r²SCAN+rVV10 overbound by a mean 12% (28% in the four with a halogen), where RPBE erred by 5%.", "In 25 such steps whose site and path were searched again, from other seeds and harder, the barrier moved by a mean 0.09 eV (16%). It fell by 0.1 to 0.2 eV in four, and rose by 0.1 to 0.5 eV in six. ", "Energies are electronic ones, extrapolated to no smearing, with no zero-point, thermal or entropy terms and no spin–orbit coupling. They hold for this slab and coverage, and the slab's size wasn't varied for this case.", "The adatom stands for one that a step edge, an ion or earlier etching has supplied, and the cost of making it isn't included. Real metals often etch through a thicker reacted layer, or as dimers and trimers, which weren't calculated."], "doubts": ["The leaving molecule has an open shell, for which semilocal DFT without spin–orbit coupling is less sure. That bears only on the energies to the gas."], "reacting_bonds": {"mechanism_searched": "The adatom binds one more Cl, which may also stay bound to the terrace. The path ends at the adsorbed NiCl₂, if that has a minimum, and the desorption is then given only as an energy.", "bonds_to_form": ["Ni65–Cl67"], "bonds_free_to_break_or_stay": ["Ni55–Cl67", "Ni60–Cl67"]}, "outcome": "One saddle was found on the path. The step's largest rise is from the path's end to the products apart. The barrier counts from before a move of 2.2 Å to the path's start, whose own saddle wasn't located. At the path's end the new ligand is on 1 terrace atom.", "values": [{"quantity": "barrier", "definition": "The energy of the saddle less that of the surface before the step. The path itself starts 0.06 eV above the latter, and no saddle between those two was converged.", "eV": {"r²SCAN+rVV10": 0.18, "rev-vdW-DF2": 0.15, "RPBE": 0.16}, "agreement": "The slab's 2 methods with dispersion span 0.03 eV, or 17% of r²SCAN+rVV10's value.", "zero_point_term_to_add_eV": {"r²SCAN+rVV10": -0.02}}, {"quantity": "reverse barrier", "definition": "The energy of the saddle less that of the path's end.", "eV": {"r²SCAN+rVV10": 0.24, "rev-vdW-DF2": 0.3, "RPBE": 0.37}, "agreement": "The slab's 2 methods with dispersion span 0.06 eV, or 25% of r²SCAN+rVV10's value.", "zero_point_term_to_add_eV": {"r²SCAN+rVV10": -0.01}}, {"quantity": "largest rise", "definition": "Each method's own largest rise from one state to a later one, between the reactants and the products, among the states that it calculated. In r²SCAN+rVV10 it's from the path's end to the products apart.", "eV": {"r²SCAN+rVV10": 3.2, "rev-vdW-DF2": 3.11, "RPBE": 1.85}, "agreement": "The slab's 2 methods with dispersion span 0.09 eV, or 3% of r²SCAN+rVV10's value.", "zero_point_term_to_add_eV": {"r²SCAN+rVV10": -0.02}}, {"quantity": "reaction energy", "definition": "The energy of the products apart less that of the surface before the step. It's negative where the step releases energy. The surface after was relaxed from this path's end, and may not be in its lowest form.", "eV": {"r²SCAN+rVV10": 3.14, "rev-vdW-DF2": 2.96, "RPBE": 1.64}, "agreement": "The slab's 2 methods with dispersion agree on the sign, and span 0.18 eV, or 6% of r²SCAN+rVV10's value. RPBE, without dispersion, has the same sign as r²SCAN+rVV10.", "zero_point_term_to_add_eV": {"r²SCAN+rVV10": -0.03}}, {"quantity": "reaction energy before anything leaves", "definition": "The energy of the path's end less that of the surface before the step. The path's end may not be the adsorbed product's lowest form.", "eV": {"r²SCAN+rVV10": -0.05, "rev-vdW-DF2": -0.15, "RPBE": -0.21}, "zero_point_term_to_add_eV": {"r²SCAN+rVV10": 0.0}}, {"quantity": "desorption energy of what leaves", "definition": "The energy of the products apart less that of the path's end. It includes the surface's relaxation afterwards, and no barrier to it was searched for. The path's end may not be the adsorbed product's lowest form.", "eV": {"r²SCAN+rVV10": 3.2, "rev-vdW-DF2": 3.11, "RPBE": 1.85}, "agreement": "The slab's 2 methods with dispersion agree on the sign, and span 0.09 eV, or 3% of r²SCAN+rVV10's value. RPBE, without dispersion, has the same sign as r²SCAN+rVV10.", "zero_point_term_to_add_eV": {"r²SCAN+rVV10": -0.02}}], "rate_constants": {"about": "log₁₀ of rates in s⁻¹ over one saddle at one site, by harmonic transition-state theory. Each takes its method's energies, and r²SCAN+rVV10's quantum vibrations of the atoms that the zero-point terms cover, with those under 50 cm⁻¹ raised to that. The spread is that of the methods with dispersion. It isn't the whole error, since tunnelling, other paths, anharmonic motion and the other atoms' entropy are left out. None is given where a barrier is too low for the theory, or from a molecule that the method binds by under 3kT. They haven't been checked against measurements, and aren't rates of growth or etching.", "tables": [{"of": "From the surface before the step over the saddle. The products lie above this saddle, so the whole step can be far slower.", "rates": [{"celsius": 25, "log10_per_second": {"r²SCAN+rVV10": 9.8, "rev-vdW-DF2": 10.3, "RPBE": 10.3}, "spread_in_decades": 0.5}, {"celsius": 250, "log10_per_second": {"r²SCAN+rVV10": 11.1, "rev-vdW-DF2": 11.4, "RPBE": 11.4}, "spread_in_decades": 0.3}, {"celsius": 600, "log10_per_second": {"r²SCAN+rVV10": 11.8, "rev-vdW-DF2": 12.0, "RPBE": 12.0}, "spread_in_decades": 0.2}]}, {"of": "Backwards from the path's end over the saddle.", "rates": [{"celsius": 25, "log10_per_second": {"r²SCAN+rVV10": 8.6, "rev-vdW-DF2": 7.5, "RPBE": 6.4}, "spread_in_decades": 1.1}, {"celsius": 250, "log10_per_second": {"r²SCAN+rVV10": 10.4, "rev-vdW-DF2": 9.7, "RPBE": 9.1}, "spread_in_decades": 0.7}, {"celsius": 600, "log10_per_second": {"r²SCAN+rVV10": 11.3, "rev-vdW-DF2": 10.9, "RPBE": 10.5}, "spread_in_decades": 0.4}]}]}, "notes": ["A separate search found no form of the adsorbed product that lies more than 0.05 eV below the path's end in r²SCAN+rVV10."], "states": {"about": "All of these are r²SCAN+rVV10's, unless a key names another method. An atom's number is its place in the cell, and a bonded neighbour is any atom within about 1.3 times the sum of the covalent radii, which at a saddle can be a mere contact. Energies count from the surface before the step, with any arriving gas far away. An imaginary wavenumber is from DFT's curvature along a direction that the optimiser's model gave, so its size is a lower limit. Atoms' moments are Hirshfeld's. Where a molecule has no bound empty level, its LUMO is a state of its box. A d band's centre is taken from 10 eV below the Fermi level to 5 eV above. The dipole is the whole cell's, and is positive where its positive end is on top.", "in_order": [{"state": "the surface before the step", "is": "a minimum", "energy_eV": 0.0, "lengths_Å": {"Ni65–Cl67": 4.48, "Ni55–Cl67": 2.29, "Ni60–Cl67": 2.29}, "bonded_neighbours_Å": {"Ni55": "Cl67 2.29, 9 Ni at 2.40 to 2.52", "Ni60": "Cl67 2.29, 9 Ni at 2.41 to 2.53", "Ni65": "Cl66 2.18, Ni53 2.26, Ni49 2.26, Ni52 2.51", "Cl67": "Ni55 2.29, Ni56 2.29, Ni60 2.29"}, "bader_charges_e": {"Ni55": 0.14, "Ni60": 0.12, "Ni65": 0.37, "Cl67": -0.52}, "moments_muB": {"cell": 51.02, "Ni55": 0.76, "Ni60": 0.74, "Ni65": 0.95, "Cl67": 0.07}, "work_function_eV": 5.01, "d_band_centres_from_the_fermi_level_eV": {"Ni55": -1.96, "Ni60": -1.96, "Ni65": -1.62}, "cell's_moment_by_method_muB": {"r²SCAN+rVV10": 51.0, "rev-vdW-DF2": 41.9, "RPBE": 42.8}, "dipole_e_Å": -0.01}, {"state": "the path's start", "is": "a minimum", "energy_eV": 0.06, "lengths_Å": {"Ni65–Cl67": 3.58, "Ni55–Cl67": 2.29, "Ni60–Cl67": 2.29}, "other_bonds_since_the_reactants": "Ni49–Cl66 and Ni56–Ni65 formed, and Ni49–Ni65 and Ni54–Cl66 parted"}, {"state": "the saddle", "is": "a saddle", "energy_eV": 0.18, "lengths_Å": {"Ni65–Cl67": 2.69, "Ni55–Cl67": 2.51, "Ni60–Cl67": 2.51}, "angles_deg": {"Ni55–Cl67–Ni65": 113, "Ni60–Cl67–Ni65": 113}, "imaginary_wavenumber_per_cm": 91, "bonded_neighbours_Å": {"Ni55": "9 Ni at 2.42 to 2.50, Cl67 2.51", "Ni60": "9 Ni at 2.42 to 2.50, Cl67 2.51", "Ni65": "Cl66 2.16, Ni53 2.33, Ni52 2.33, Ni56 2.45", "Cl67": "Ni56 2.24, Ni60 2.51, Ni55 2.51"}, "bader_charges_e": {"Ni55": 0.09, "Ni60": 0.09, "Ni65": 0.46, "Cl67": -0.55}, "moments_muB": {"cell": 51.11, "Ni55": 0.79, "Ni60": 0.79, "Ni65": 0.91, "Cl67": 0.06}, "work_function_eV": 4.92, "dipole_e_Å": 0.03, "other_bonds_since_the_reactants": "Ni49–Cl66 and Ni56–Ni65 formed, and Ni49–Ni65 and Ni54–Cl66 parted"}, {"state": "the path's end", "is": "a minimum", "energy_eV": -0.05, "lengths_Å": {"Ni65–Cl67": 2.15, "Ni55–Cl67": 3.46, "Ni60–Cl67": 3.45}, "bonded_neighbours_Å": {"Ni55": "9 Ni at 2.43 to 2.47", "Ni60": "9 Ni at 2.42 to 2.47", "Ni65": "Cl66 2.15, Cl67 2.15, Ni53 2.35, Ni52 2.35", "Cl67": "Ni65 2.15, Ni56 2.28"}, "bader_charges_e": {"Ni55": 0.0, "Ni60": 0.0, "Ni65": 0.52, "Cl67": -0.54}, "moments_muB": {"cell": 51.15, "Ni55": 0.82, "Ni60": 0.82, "Ni65": 0.78, "Cl67": 0.03}, "work_function_eV": 5.1, "dipole_e_Å": -0.05, "other_bonds_since_the_reactants": "Ni49–Cl66 formed, and Ni49–Ni65 and Ni54–Cl66 parted"}, {"state": "the surface after the step", "is": "a minimum", "bonded_neighbours_Å": {"Ni55": "9 Ni at 2.44 to 2.45", "Ni60": "9 Ni at 2.44 to 2.45"}, "bader_charges_e": {"Ni55": -0.03, "Ni60": -0.03}, "moments_muB": {"cell": 50.64, "Ni55": 0.81, "Ni60": 0.81}, "work_function_eV": 4.99, "cell's_moment_by_method_muB": {"r²SCAN+rVV10": 50.6, "rev-vdW-DF2": 41.1, "RPBE": 41.9}, "dipole_e_Å": 0.0}, {"state": "the leaving gas", "is": "a molecule of NiCl₂", "lengths_Å": {"Ni65–Cl67": 2.04}, "bonded_neighbours_Å": {"Ni65": "Cl66 2.04, Cl67 2.04", "Cl67": "Ni65 2.04"}, "bader_charges_e": {"Ni65": 0.99, "Cl67": -0.49}, "moments_muB": {"molecule": 2.0, "Ni65": 1.55, "Cl66": 0.22, "Cl67": 0.22}, "homo_lumo_gap_eV": {"r²SCAN+rVV10": 2.19}}]}, "structures": {"about": "Positions in Å of the reacting groups and the atoms that hold them, with the vacuum along +z. The minima and saddles are r²SCAN+rVV10's. The slab is periodic in its plane, so two bonded atoms may be printed a cell apart.", "the path's start": "Ni49 -0.01 5.66 12.12; Ni52 1.20 3.49 11.92; Ni53 2.48 5.70 11.92; Ni55 4.90 1.38 12.02; Ni56 3.61 3.58 12.13; Ni60 6.16 3.56 12.02; Ni65 1.85 4.59 13.79; Cl66 0.07 5.62 14.47; Cl67 4.96 2.80 13.82", "the saddle": "Ni49 0.02 5.65 12.12; Ni52 1.22 3.50 11.93; Ni53 2.48 5.68 11.93; Ni55 4.90 1.39 12.02; Ni56 3.66 3.54 11.98; Ni60 6.15 3.55 12.03; Ni65 2.28 4.35 13.83; Cl66 0.48 5.38 14.42; Cl67 4.61 3.00 13.93", "the path's end": "Ni49 0.00 5.66 12.07; Ni52 1.22 3.51 11.95; Ni53 2.47 5.68 11.95; Ni55 4.91 1.41 11.97; Ni56 3.68 3.53 12.09; Ni60 6.14 3.53 11.97; Ni65 1.82 4.61 13.95; Cl66 -0.01 5.66 14.35; Cl67 3.65 3.56 14.36"}, "run_times": ["search for an adatom's site with the learned potential PET-MAD and D3(BJ), 2 runs (67 atoms): 341 to 344 s each on 16 vCPUs (AMD EPYC).", "r²SCAN+rVV10 relaxation, with the learned potential PET-MAD choosing the steps, 8 runs (64 to 67 atoms): 401 to 643 s each on 16 vCPUs (AMD EPYC, Intel Xeon).", "r²SCAN+rVV10 single point, with a search for lower electronic states, 11 runs (64 to 67 atoms): 319 to 1,093 s each on 16 vCPUs (AMD EPYC, AMD EPYC 9755, Intel Xeon, Intel Xeon 6975P-C).", "r²SCAN+rVV10 relaxations of a molecule in the DFT code, from several shapes and spins (3 atoms): 1,708 s on 8 vCPUs (AMD EPYC).", "search for the step's paths with the learned potential PET-MAD and D3(BJ) (67 atoms): 652 s on 16 vCPUs (AMD EPYC).", "starts for a second search with the learned potential PET-MAD and D3(BJ) (67 atoms): 272 s on 8 vCPUs (AMD EPYC).", "searches for saddles and their ends with a learned potential, and not DFT, 6 runs (67 atoms): 19 to 114 s each on one shared H100.", "single points on a second search's paths with the learned potential PET-MAD and D3(BJ) (67 atoms): 56 s on 4 vCPUs (AMD EPYC).", "r²SCAN+rVV10 search for saddles and their ends in the DFT code, with the learned potential PET-MAD choosing the steps (67 atoms): 6,178 s on 16 vCPUs (Intel Xeon).", "r²SCAN+rVV10 relaxation of a molecule in the DFT code, with the learned potential PET-MAD choosing the steps, 2 runs (3 atoms): 68 to 156 s each on 8 vCPUs (AMD EPYC, Intel Xeon).", "r²SCAN+rVV10 single point of a molecule in the DFT code, with a search for lower electronic states, 2 runs (3 atoms): 45 to 57 s each on 8 vCPUs (AMD EPYC, AMD EPYC 9755).", "rev-vdW-DF2 single point of a molecule in the DFT code, with a search for lower electronic states (3 atoms): 42 s on 8 vCPUs (AMD EPYC 9755).", "RPBE single point of a molecule in the DFT code, with a search for lower electronic states (3 atoms): 19 s on 8 vCPUs (AMD EPYC 9755).", "rev-vdW-DF2 single point, with a search for lower electronic states, 2 runs (67 atoms): 383 to 570 s each on 16 vCPUs (Intel Xeon).", "RPBE single point, with a search for lower electronic states, 2 runs (67 atoms): 153 to 278 s each on 16 vCPUs (Intel Xeon).", "rev-vdW-DF2 single points on 3 structures in the DFT code, with a search for lower electronic states (67 atoms): 348 s on 16 vCPUs (AMD EPYC).", "RPBE single points on 3 structures in the DFT code, with a search for lower electronic states (67 atoms): 981 s on 16 vCPUs (Intel Xeon).", "r²SCAN+rVV10 force constants by finite differences in the DFT code, 4 runs (64 to 67 atoms): 1,967 to 3,052 s each on 16 vCPUs (AMD EPYC, Intel Xeon).", "r²SCAN+rVV10 force constants by finite differences in the DFT code (3 atoms): 150 s on 8 vCPUs (AMD EPYC 9755).", "relaxations with a learned potential, and not DFT (67 atoms): 1 s on one shared H100.", "r²SCAN+rVV10 rough relaxation of a proposed saddle across its mode in the DFT code, with the learned potential PET-MAD choosing the steps, 2 runs (67 atoms): 543 to 710 s each on 16 vCPUs (Intel Xeon).", "r²SCAN+rVV10 rough relaxation of a proposed minimum in the DFT code, with the learned potential PET-MAD choosing the steps (67 atoms): 628 s on 16 vCPUs (AMD EPYC)."]}